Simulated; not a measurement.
{"formula": "Ag5Au2Ge", "space_group": "Pbam", "property": "Mössbauer parameters", "of": {"nucleus": "197Au"}, "method": {"name": "r²SCAN", "program": "dft", "known_error": "Those of linear gold(I) were 11 to 38% too small, and those of square-planar gold(III) up to 1.9 mm/s off, most of all where the measured one is near zero."}, "notes": ["Spin–orbit coupling is left out, which can move the gradients at and beside Au. In our tests it moved some heavy elements' by next to nothing, and Bi's in Bi₂Se₃ by over half."], "values": {"sites": {"Au": {"isomer_shift_mm_per_s": null, "quadrupole_splitting_mm_per_s": -0.5, "Vzz_1e21_V_per_m2": -4.68, "asymmetry": 0.24, "Vzz_axis": "at 87° to its shortest bond (to Ge)"}}}, "structure": {"cell": {"a": 5.811, "b": 11.662, "c": 4.1}, "sites": [["Ag", "2a", 0, 0, 0], ["Ag", "4g", 0.0275, 0.2512, 0], ["Ag", "4h", 0.2261, 0.8708, 0.5], ["Au", "4h", 0.2286, 0.6206, 0.5], ["Ge", "2c", 0, 0.5, 0]], "relaxed_in": "r²SCAN", "starting_structure": "a calculated one from the Alexandria database"}, "ground_state": {"method": "r²SCAN", "program": "dft", "energy_above_hull_meV_per_atom": 78, "magnetic_order": "none"}, "notes_on_the_results": {"notes": ["The parameters are for atoms at rest. Velocities are for the γ ray of 77.3 keV. The splitting has the sign of eQVzz, for the ground level's tabulated quadrupole moment Q of +547 mb (Stone, IAEA, INDC(NDS)-0833, 2021).", "At Au the isomer shift comes out as +1.57 mm/s.", "By Löwdin's projections in the DFT code, Au's d orbitals hold 9.75 electrons, and dxy + dx²−y² − (dxz + dyz)/2 − dz² is −0.03, with z along the axis of Vzz. These counts move charge from anions to cations, so they compare only between sites with like neighbours, and to about 0.03 electron. A positive imbalance makes Vzz more positive, but uneven p orbitals, which aren't counted, often outweigh it.", "The isomer shift is against a source in Pt, from the density at the nucleus by a straight line that is fitted to the measured shifts of 12 sites. It misses those by nearly a fifth of their range, so the shift isn't given as a value."]}, "run_times": {"this_property": ["r²SCAN single point with electric field gradients (16 atoms, 704 k-points): 5.4 min on 4 vCPUs (Intel Xeon).", "r²SCAN single point with electric field gradients on a coarser k-mesh as a check (16 atoms, 324 k-points): 1.9 min on 4 vCPUs (Intel Xeon).", "r²SCAN single point (16 atoms, 324 k-points): 66 s on 16 vCPUs (Intel Xeon).", "Together these used 47 vCPU-minutes."]}}